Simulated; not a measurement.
{"material": "amorphous SiO₂/largely crystalline HfO₂ with an oxide layer of 50% Be and 50% Ra", "family": "dipole layers between amorphous silica and largely crystalline hafnia", "design": {"dopant": "Ra", "codopant": "Be", "share": 50}, "added_cations_1e14_per_cm2": {"Be": 3.63, "Ra": 3.63}, "method": "Learned potentials made this structure. NEP89 quenched the two films, and PET-MAD relaxed them, and then, with every mass set to 25 u, melted the middle of the stack at 5000 K, held it at 3200 K for 4.5 ps, cooled it to 1400 K in 9 ps and then to 100 K, and relaxed it. r²SCAN at 500 eV (PAW, Γ point, dipole correction) then relaxed it for up to 12 steps, towards 0.12 eV/Å. Atoms tagged 0 stayed where the potentials put them, and those tagged 2 moved as one body. The undoped stacks' and crystalline oxides' values were calculated beforehand in the DFT code, with the same PAW files. A threshold shift is the vacuum step of a blank, which is the same stack with a layer of HfO₂, less this stack's.", "check_against_measurements": "This method missed its check: for six elements, differences between mean shifts were 0.32 V off, where 0.25 was allowed and predicting no change gives 0.44. That supports a large change's direction, and not its size. The other quantities are unchecked. No measured shift was compared for Be. No measured shift was compared for Ra.", "limits": "There is no silicon channel, gate metal or fixed charge, and the layer was put at the interface by hand. The potentials have no explicit long-range electrostatics. PET-MAD's energies favour large dipoles more than r²SCAN's do, so it probably exaggerates differences between layers. The slab's free faces can set its gap. The melt's height is fixed by an assumed volume for each oxide, which the added thickness mostly repeats.", "note": "This is one small glass. Its step scatters from glass to glass by 0.6 to 1.2 V, depending on the layer, so only the mean of many is a prediction. A state's shares are as the DFT code divides it among the atoms, and another division would give other shares.", "zero_of_the_shifts": "The blank only adds HfO₂ to HfO₂, which should shift nothing, yet its vacuum step lies 0.26 ± 0.05 V from that of the stack with no layer, for an unknown cause. So the zero of these shifts is unsure by about that much, and those from the blank were mostly more negative than the measured ones.", "threshold_shift_of_all_cells_V": {"mean": -0.628, "standard_error": 0.077, "cells": 128, "mean_from_the_stack_with_no_layer": -0.363}, "r2SCAN": {"vacuum_step_hafnia_less_silica_eV": -0.498, "slab_gap_eV": 3.856, "highest_filled_state_shares": {"O": 0.92, "Si": 0.0, "Hf": 0.05, "Ra": 0.03, "Be": 0.0}, "lowest_empty_state_shares": {"O": 0.43, "Si": 0.0, "Hf": 0.57, "Ra": 0.0, "Be": 0.0}, "threshold_shift_V": -0.898, "largest_force_left_eV_per_angstrom": 0.575, "dopants": {"Be": {"effective_coordination_number": 3.31, "oxygen_bond_angstrom": 1.609, "share_of_its_oxygens_on_Si": 0.42, "share_of_its_oxygens_on_Hf": 0.75}, "Ra": {"effective_coordination_number": 5.83, "oxygen_bond_angstrom": 2.771, "share_of_its_oxygens_on_Si": 0.32, "share_of_its_oxygens_on_Hf": 0.68}}, "Si_O_Si_bridges": 44, "oxygens_on_one_Si": 8, "O_O_bonds": 0}, "structure_from_the_learned_potentials": {"cell_angstrom": [10.5, 10.5, 29.0], "elements": "O O Si O Si O O O O O Si Si O O O O O O O Si O O Si O O O O O Si O O O O Si O Si O Si O O Si O O O Si O O O Si O Si Si Si Si Si O O O O O O O O O Si Si Si Si O Si O Si O O O Hf O O O O O O O Hf Hf O O O O O Hf Hf O O O O O O Hf Hf O O Hf O Hf O O Hf Hf O Hf Hf O O Hf O Hf O O Hf O O O O O O Hf O Hf O O Hf O O O Hf O Hf Hf O O Hf Hf O Ra O Ra Be O Be Be O Ra O O Ra O O O Be", "tags": "1110110010000111110001001100101010111010100110110100000000110000011111112122121211122221112122111121111112211221122212222121222211221112112221121111111111111111", "positions_angstrom": [[1.532, 3.328, 12.048], [10.199, 4.64, 9.578], [1.236, 0.641, 9.332], [2.556, 7.418, 8.782], [7.731, 2.455, 12.314], [5.52, 8.099, 14.588], [2.048, 0.667, 7.955], [3.734, 3.728, 6.022], [1.288, 9.614, 9.901], [0.396, 8.59, 7.738], [4.088, 7.032, 8.432], [5.14, 9.681, 6.903], [4.251, 5.845, 7.344], [1.552, 0.788, 12.993], [3.748, 2.019, 12.243], [8.341, 1.681, 13.62], [0.208, 7.27, 9.94], [0.677, 5.616, 11.857], [7.866, 5.01, 7.633], [4.957, 4.532, 6.706], [5.914, 10.472, 8.104], [8.108, 0.033, 9.531], [1.022, 4.642, 8.596], [4.654, 8.32, 7.642], [4.888, 0.142, 13.699], [6.54, 8.664, 10.2], [7.579, 8.41, 7.933], [7.849, 2.363, 8.372], [0.383, 10.419, 13.717], [9.134, 9.117, 5.861], [7.576, 4.083, 12.522], [1.551, 3.405, 7.684], [7.03, 4.366, 9.988], [1.189, 8.236, 9.086], [8.622, 2.187, 10.983], [10.155, 5.934, 10.582], [4.922, 8.482, 12.122], [7.139, 3.821, 8.452], [3.271, 5.312, 12.252], [9.204, 5.132, 5.49], [2.095, 4.732, 11.416], [6.347, 9.361, 5.828], [3.873, 10.435, 6.23], [2.169, 4.836, 9.775], [5.646, 9.202, 13.434], [7.524, 7.031, 5.746], [6.298, 6.307, 11.775], [10.278, 1.328, 9.121], [2.306, 0.413, 6.372], [2.063, 1.471, 10.41], [7.704, 5.474, 6.084], [7.001, 9.549, 8.928], [0.225, 5.644, 5.877], [2.143, 3.384, 6.142], [7.676, 8.526, 6.308], [5.615, 3.677, 7.923], [6.231, 4.824, 5.678], [2.024, 1.841, 5.638], [4.776, 6.797, 9.857], [9.706, 10.111, 12.709], [0.423, 7.21, 5.421], [0.58, 5.734, 7.471], [1.295, 9.807, 5.706], [1.266, 4.502, 5.313], [0.193, 8.676, 6.146], [5.626, 7.6, 10.972], [7.379, 5.181, 11.318], [8.719, 1.513, 9.497], [8.701, 6.084, 11.189], [5.046, 1.667, 13.114], [6.292, 1.767, 12.058], [2.188, 1.836, 11.962], [9.255, 6.886, 21.853], [7.539, 5.84, 20.011], [7.506, 9.639, 23.626], [5.758, 8.35, 23.246], [3.926, 0.352, 20.026], [2.26, 4.366, 21.663], [5.973, 6.901, 17.184], [4.01, 1.956, 23.685], [1.357, 1.651, 17.495], [6.028, 1.648, 18.558], [0.27, 8.167, 19.481], [9.262, 3.107, 23.251], [0.507, 0.522, 22.152], [5.764, 4.358, 21.666], [0.511, 1.956, 23.68], [1.885, 6.527, 14.912], [8.71, 2.299, 16.476], [9.272, 10.391, 17.915], [9.256, 8.351, 23.245], [9.116, 9.314, 19.597], [4.003, 9.64, 23.62], [7.507, 7.198, 23.673], [5.58, 9.895, 17.333], [3.352, 2.973, 19.448], [4.081, 5.724, 20.072], [2.19, 6.91, 18.58], [7.507, 5.767, 22.146], [2.374, 4.888, 19.338], [7.326, 8.422, 19.178], [5.558, 4.598, 18.348], [5.859, 6.564, 19.061], [9.905, 2.822, 18.842], [2.522, 8.509, 19.816], [4.005, 7.2, 23.672], [4.007, 4.396, 23.618], [2.123, 1.24, 19.335], [0.968, 10.266, 16.589], [0.503, 9.641, 23.617], [4.006, 5.769, 22.146], [9.127, 4.636, 19.509], [7.608, 3.211, 19.682], [7.512, 1.954, 23.687], [4.008, 0.522, 22.158], [0.509, 4.397, 23.614], [0.162, 3.549, 16.997], [5.761, 9.609, 21.668], [2.258, 6.889, 21.848], [5.762, 3.104, 23.253], [2.26, 1.636, 21.864], [5.205, 2.74, 14.291], [5.757, 6.882, 21.856], [0.488, 0.493, 20.125], [2.255, 9.612, 21.662], [9.26, 4.361, 21.663], [2.26, 3.108, 23.249], [5.761, 1.633, 21.871], [5.785, 9.988, 19.238], [2.176, 9.828, 18.411], [9.258, 1.637, 21.867], [7.509, 0.519, 22.159], [0.522, 5.321, 20.058], [9.845, 6.83, 14.646], [7.658, 0.355, 19.996], [2.256, 8.352, 23.242], [10.335, 0.803, 15.05], [5.553, 3.283, 19.688], [0.507, 5.771, 22.141], [7.512, 4.395, 23.621], [9.252, 9.612, 21.666], [8.246, 1.711, 18.386], [0.532, 5.483, 14.043], [0.508, 7.201, 23.668], [3.736, 8.083, 16.443], [9.616, 5.152, 17.64], [4.328, 1.724, 16.495], [0.751, 7.463, 18.164], [1.91, 4.34, 17.505], [9.125, 1.829, 15.058], [0.642, 7.697, 15.237], [4.499, 8.257, 19.405], [4.81, 5.36, 14.18], [7.204, 9.571, 13.289], [0.873, 9.133, 14.556], [7.865, 8.199, 16.082], [0.519, 8.166, 16.801], [0.125, 3.834, 15.006], [2.719, 10.389, 15.903], [8.338, 0.017, 13.114]]}, "structure_after_r2SCAN": {"cell_angstrom": [10.5, 10.5, 29.0], "elements": "O O Si O Si O O O O O Si Si O O O O O O O Si O O Si O O O O O Si O O O O Si O Si O Si O O Si O O O Si O O O Si O Si Si Si Si Si O O O O O O O O O Si Si Si Si O Si O Si O O O Hf O O O O O O O Hf Hf O O O O O Hf Hf O O O O O O Hf Hf O O Hf O Hf O O Hf Hf O Hf Hf O O Hf O Hf O O Hf O O O O O O Hf O Hf O O Hf O O O Hf O Hf Hf O O Hf Hf O Ra O Ra Be O Be Be O Ra O O Ra O O O Be", "tags": "1110110010000111110001001100101010111010100110110100000000110000011111112122121211122221112122111121111112211221122212222121222211221112112221121111111111111111", "positions_angstrom": [[1.868, 3.36, 12.228], [10.201, 4.632, 9.566], [1.144, 0.638, 9.279], [2.556, 7.418, 8.782], [7.749, 2.432, 12.252], [5.538, 8.073, 14.492], [2.048, 0.667, 7.955], [3.734, 3.728, 6.022], [1.309, 9.63, 9.881], [0.396, 8.59, 7.738], [4.088, 7.032, 8.432], [5.14, 9.681, 6.903], [4.251, 5.845, 7.344], [1.588, 0.744, 12.941], [3.814, 1.591, 11.785], [8.356, 1.679, 13.548], [0.246, 7.254, 9.966], [0.745, 5.52, 11.864], [7.866, 5.01, 7.633], [4.957, 4.532, 6.706], [5.914, 10.472, 8.104], [8.059, 0.043, 9.577], [1.022, 4.642, 8.596], [4.654, 8.32, 7.642], [4.952, 0.115, 13.634], [6.56, 8.628, 10.168], [7.579, 8.41, 7.933], [7.849, 2.363, 8.372], [0.378, 10.342, 13.593], [9.134, 9.117, 5.861], [7.551, 4.058, 12.497], [1.551, 3.405, 7.684], [7.056, 4.391, 9.97], [1.189, 8.236, 9.086], [8.69, 2.226, 10.928], [10.228, 5.898, 10.609], [4.921, 8.49, 12.05], [7.139, 3.821, 8.452], [3.471, 5.453, 12.08], [9.204, 5.132, 5.49], [2.253, 4.764, 11.431], [6.347, 9.361, 5.828], [3.873, 10.435, 6.23], [2.17, 4.81, 9.774], [5.695, 9.177, 13.358], [7.524, 7.031, 5.746], [6.364, 6.324, 11.75], [10.181, 1.212, 8.898], [2.306, 0.413, 6.372], [1.672, 1.657, 10.381], [7.704, 5.474, 6.084], [7.001, 9.549, 8.928], [0.225, 5.644, 5.877], [2.143, 3.384, 6.142], [7.676, 8.526, 6.308], [5.615, 3.677, 7.923], [6.231, 4.824, 5.678], [2.024, 1.841, 5.638], [4.819, 6.765, 9.817], [9.725, 10.175, 12.517], [0.423, 7.21, 5.421], [0.58, 5.734, 7.471], [1.295, 9.807, 5.706], [1.266, 4.502, 5.313], [0.193, 8.676, 6.146], [5.638, 7.576, 10.948], [7.42, 5.18, 11.31], [8.705, 1.498, 9.473], [8.785, 6.025, 11.248], [5.009, 1.573, 12.886], [6.338, 1.726, 11.931], [2.211, 1.784, 11.897], [9.222, 6.649, 21.756], [7.491, 5.623, 19.913], [7.472, 9.402, 23.53], [5.724, 8.113, 23.15], [3.837, 0.062, 19.918], [2.226, 4.13, 21.567], [5.908, 6.667, 17.036], [3.976, 1.719, 23.589], [1.281, 1.466, 17.384], [5.947, 1.44, 18.491], [0.247, 8.005, 19.341], [9.228, 2.871, 23.154], [0.473, 0.286, 22.056], [5.73, 4.121, 21.57], [0.478, 1.72, 23.583], [1.714, 6.24, 14.786], [8.686, 2.117, 16.415], [9.217, 10.197, 17.82], [9.222, 8.114, 23.149], [9.063, 9.101, 19.483], [3.969, 9.404, 23.524], [7.473, 6.962, 23.577], [5.599, 9.703, 17.224], [3.292, 2.762, 19.323], [4.081, 5.451, 19.961], [2.172, 6.734, 18.481], [7.474, 5.53, 22.05], [2.323, 4.718, 19.218], [7.29, 8.205, 19.052], [5.548, 4.372, 18.194], [5.83, 6.37, 18.902], [9.857, 2.588, 18.789], [2.515, 8.385, 19.68], [3.971, 6.964, 23.576], [3.974, 4.159, 23.522], [2.075, 1.046, 19.196], [0.899, 10.103, 16.432], [0.469, 9.405, 23.521], [3.972, 5.533, 22.05], [9.07, 4.414, 19.43], [7.548, 3.009, 19.58], [7.478, 1.717, 23.591], [3.974, 0.286, 22.062], [0.475, 4.16, 23.518], [0.065, 3.29, 16.959], [5.728, 9.372, 21.572], [2.224, 6.652, 21.752], [5.728, 2.868, 23.157], [2.226, 1.4, 21.768], [4.926, 2.716, 13.989], [5.723, 6.646, 21.76], [0.475, 0.274, 20.026], [2.221, 9.376, 21.566], [9.226, 4.125, 21.567], [2.227, 2.871, 23.152], [5.727, 1.396, 21.775], [5.741, 9.79, 19.112], [2.142, 9.661, 18.244], [9.224, 1.4, 21.77], [7.475, 0.283, 22.063], [0.483, 5.113, 19.962], [9.708, 6.632, 14.533], [7.626, 0.138, 19.906], [2.223, 8.116, 23.146], [10.336, 0.71, 14.928], [5.486, 3.114, 19.571], [0.473, 5.535, 22.045], [7.478, 4.158, 23.525], [9.218, 9.375, 21.57], [8.172, 1.51, 18.289], [0.334, 5.224, 14.0], [0.474, 6.964, 23.572], [3.644, 7.935, 16.288], [9.535, 4.895, 17.561], [4.299, 1.555, 16.3], [0.758, 7.323, 18.027], [1.803, 4.141, 17.418], [9.311, 1.999, 14.918], [0.524, 7.512, 15.079], [4.477, 8.038, 19.275], [5.006, 5.332, 14.096], [7.256, 9.542, 13.223], [0.74, 8.968, 14.374], [7.766, 8.188, 16.029], [0.507, 7.985, 16.648], [-0.171, 3.458, 14.888], [2.614, 10.254, 15.709], [8.372, 0.02, 13.048]]}, "run_times": ["melt and quench of 2 cells with the learned potential PET-MAD, 64 runs (160 atoms): 2,158 to 6,108 s each on 4 vCPUs (AMD EPYC, Intel Xeon).", "r²SCAN relaxation, 128 runs (160 atoms): 242 to 1,417 s each on 16 vCPUs (AMD EPYC, Intel Xeon).", "HSE06 single point, 4 runs (160 atoms): 644 to 973 s each on 16 vCPUs (AMD EPYC, Intel Xeon)."]}